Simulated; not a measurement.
{"formula": "Ba2IrBiN", "space_group": "P4/mmm", "property": "orbital make-up of the electronic states", "method": {"name": "r²SCAN+rVV10, with Löwdin's projections of the states", "program": "our DFT code", "known_error": "In our tests on 61 crystals, our DFT code and VASP agreed within 0.05 eV on a centre and 1 point on a share nine times in ten, but another choice of orbitals often changes a share by 10 to 60% of itself, and typically moves a centre by 0.1 eV, or by 0.3 for an early metal's d and 0.7 for a metal's p."}, "notes": ["Our DFT code projects the states on free atoms' orbitals, made orthogonal by Löwdin's method, and our own script averages over energy, so counts and shares are approximate.", "A shell's centre is the mean energy of the middle 80% of its filled states, over all its element's atoms, and its marks are the means around their 10% and 90% points. Its count includes its share of the bonds, so a formally empty shell has one too.", "What a shell has below the lowest energy that is counted, as in the 2s bands of N, O and F, is left out, so its count can be short.", "Energies are from the Fermi level, and states are counted down to −12 eV, or −17 for Ba 5p and Bi 6s. A shell may have gaps between its marks, so its centre is a mean and needn't be a level. Weight in a distant band can pull a mark far out, and the centre too.", "Densities of states are of both spins, and are converged to about 5%, except beside narrow peaks and in dips. Those at the Fermi level are averaged over about 0.1 eV, so beside a steep edge they take in its tail.", "The rest of the states lies in shells that aren't named, such as most elements' outer s, or in no orbital, as between the atoms. Most metals' empty p shells aren't projected on, so their neighbours' counts and shares take in part of that weight.", "The empty d shell of Ba is projected on for the shares, and not for the counts.", "The d shell of Ba is wide enough to take in part of the neighbours' states, so its weight at the Fermi level can be too high.", "These states are calculated without spin–orbit coupling, which would split Ba 5p, Bi 6p and Ir 5d."], "structure": {"cell": {"a": 6.117, "c": 3.716}, "sites": [["Ba", "2e", 0, 0.5, 0.5], ["Ir", "1a", 0, 0, 0], ["Bi", "1c", 0.5, 0.5, 0], ["N", "1b", 0, 0, 0.5]], "relaxed_in": "r²SCAN+rVV10", "starting_structure": "a calculated one from the Alexandria database"}, "values": {"filled_shells": {"Ba 5p": {"electrons_per_atom": 6.0, "centre_eV": -13.65, "lower_mark_eV": -14.2, "upper_mark_eV": -13.1}, "Ir 5d": {"electrons_per_atom": 7.6, "centre_eV": -2.43, "lower_mark_eV": -5.6, "upper_mark_eV": -1.0}, "Bi 6s": {"electrons_per_atom": 1.8, "centre_eV": -10.16, "lower_mark_eV": -11.3, "upper_mark_eV": -9.6}, "Bi 6p": {"electrons_per_atom": 4.3, "centre_eV": -1.58, "lower_mark_eV": -2.8, "upper_mark_eV": -0.5}, "N 2p": {"electrons_per_atom": 4.2, "centre_eV": -4.68, "lower_mark_eV": -7.2, "upper_mark_eV": -2.1}}, "states_at_the_fermi_level_per_eV_per_atom": 0.32, "mean_states_per_eV_per_atom_in_ranges_from_the_fermi_level": {"−1.5 to 0 eV": 0.61, "−0.3 to 0 eV": 0.19, "0 to 0.3 eV": 0.32, "0 to 1.5 eV": 0.32}, "shares_at_the_fermi_level_percent": {"Ir 5d": 33, "Bi 6p": 28, "N 2p": 17, "Ba 5d": 15, "Bi 6s": 1, "the rest": 6}, "states_at_the_fermi_level_per_eV_per_atom_of_its_element": {"Ba 5d": 0.12, "Ir 5d": 0.53, "Bi 6s": 0.015, "Bi 6p": 0.44, "N 2p": 0.27}}, "ground_state": {"method": "r²SCAN+rVV10", "program": "our DFT code", "energy_above_hull_meV_per_atom": 60, "magnetic_order": "none"}, "notes_on_the_results": {"notes": ["Within 1.5 eV of the Fermi level the density of states, per eV and atom and averaged over about 0.1 eV, is highest (0.98) at the lower end of that range. Within 1.5 eV of the Fermi level it is lowest (0.17) at −0.15 eV."]}, "run_times": {"this_property": ["Our DFT code, r²SCAN+rVV10 single point with density of states, 2 runs (5 atoms, 360 k-points, 2,178-point k-mesh for the density of states): 28 to 38 s each on 4 vCPUs (AMD EPYC).", "Of these, the runs added for the analysis of the shells (methods run: r²SCAN+rVV10) used 1.9 vCPU-minutes.", "Of these, the runs added for the analysis of the Fermi level (methods run: r²SCAN+rVV10) used 2.5 vCPU-minutes.", "A calculation may also rest on runs that weren't added for it."]}}